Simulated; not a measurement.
{"formula": "CaPt4Ga2", "space_group": "P4_2/mnm", "property": "relaxed structure and formation energy", "method": {"name": "r²SCAN", "program": "our DFT code", "known_error": "On alloys and other crystals with few anions or none in our tests, it missed measured formation enthalpies by 0.05 eV per atom and volumes by 1.5% on average. Its competing phases and elements may have used any of our builds. Put on one zero, their energies agreed within 0.13 meV per atom in nine of ten, but about one magnetic run in fifty ended in another state."}, "notes": ["A learned potential took the relaxation's first steps, and DFT finished it. No distortion of lower symmetry was looked for, except any that an order of spins or orbitals brings, so the crystal may be unstable against one.", "The values with spin–orbit coupling rest on a further run, with no atom moved. All the others leave it out. In our tests on six compounds, our DFT code and VASP differed by 0.01 eV per atom on average in the coupling's effect on the formation energy.", "The hull is built from a list of measured and predicted phases of these elements, in the same method. Most of those were relaxed by a learned potential and then loosely by DFT, which in a few left the potential's cell as it was.", "In our tests the cohesive energies of 22 transition metals missed by 0.4 eV per atom on average, and a compound carries its elements' errors in proportion.", "The states at the Fermi level are averaged over about 0.1 eV.", "The formation energy is relative to fcc Ca, fcc Pt and α-Ga.", "Our list of phases has no other structure of this formula, so none was compared."], "structure": {"cell": {"a": 7.784, "c": 3.973}, "sites": [["Ca", "2a", 0, 0, 0], ["Pt", "8i", 0.1662, 0.5803, 0], ["Ga", "4f", 0.2738, 0.2738, 0]], "relaxed_in": "r²SCAN", "before_relaxation": {"source": "a calculated one from the Alexandria database", "space_group": "P4_2/mnm", "cell": {"a": 7.848, "c": 4.016}, "sites": [["Ca", "2a", 0, 0, 0], ["Pt", "8i", 0.1658, 0.5813, 0], ["Ga", "4f", 0.2757, 0.2757, 0]]}}, "values": {"formation_energy_eV_per_atom": -0.829, "energy_above_hull_meV_per_atom": 29, "cohesive_energy_eV_per_atom": 5.18, "band_gap_eV": 0.0, "states_at_fermi_level_per_eV_per_atom": 0.37, "unenhanced_sommerfeld_coefficient_mJ_per_K2_per_mol_of_atoms": 0.87, "density_g_per_cm3": 13.24, "volume_Å3_per_atom": 17.2, "magnetic_order": "none", "formation_energy_with_spin_orbit_eV_per_atom": -0.797, "band_gap_with_spin_orbit_eV": 0.0, "states_at_fermi_level_with_spin_orbit_per_eV_per_atom": 0.39, "dimensions_of_bonding": 3, "is_polar": false, "nearest_neighbours_Å": {"Pt–Ga": 2.53, "Ca–Ga": 3.01}, "neighbours": {"Ca": "6 Ga (2 at 3.01 and 4 at 3.19 Å) and 12 Pt (8 at 3.33 and 4 at 3.51 Å)", "Pt": "3 Ga (1 at 2.53 and 2 at 2.54 Å), 6 Pt (1 at 2.79, 4 at 2.84 and 1 at 2.87 Å) and 3 Ca (2 at 3.33 and 1 at 3.51 Å)", "Ga": "6 Pt (2 at 2.53 and 4 at 2.54 Å) and 3 Ca (1 at 3.01 and 2 at 3.19 Å)"}, "shortest_distances_of_other_pairs_Å": {"Ca–Ca": 3.97, "Ga–Ga": 3.97}, "lowest_mixture_of_other_formulas": [{"formula": "CaPt6Ga4", "space_group": "P-6m2", "share_of_atoms": 0.786, "formation_energy_eV_per_atom": -0.813, "structure_is_from": "Alexandria"}, {"formula": "CaPt2", "space_group": "Fd-3m", "share_of_atoms": 0.214, "formation_energy_eV_per_atom": -1.024, "structure_is_from": "the Materials Project"}], "energy_above_that_mixture_meV_per_atom": 29}, "notes_on_the_results": {"notes": ["The relaxed crystal is itself among the listed phases, one from Alexandria.", "No lower state came from starting with parallel spins."]}, "run_times": {"relaxation_and_ground_state": ["The learned potential PET-MAD, first guess at the structure, which DFT may not use (14 atoms): 14 s on 4 vCPUs (AMD EPYC).", "Our DFT code, r²SCAN single point, 5 runs (14 atoms): from 10 s (160 k-points, light settings) to 27 s (160 k-points, spin-polarised, light settings) on 4 vCPUs (Intel Xeon), summing to 90 s.", "Our DFT code, r²SCAN relaxation, 2 runs (14 atoms, 5 steps): 22 s (160 k-points) and 73 s (400 k-points) on 4 vCPUs (Intel Xeon).", "Our DFT code, r²SCAN single point with band energies (14 atoms, 180 k-points, bands at 118 k-points): 63 s on 4 vCPUs (Intel Xeon 6975P-C).", "Our DFT code, r²SCAN single point with density of states (14 atoms, 108 k-points, 864-point k-mesh for the density of states): 45 s on 4 vCPUs (Intel Xeon 6975P-C).", "Our DFT code, r²SCAN+SOC single point with density of states (14 atoms, 108 k-points, 864-point k-mesh for the density of states): 88 s on 4 vCPUs (AMD EPYC 9R45).", "Together these used 26 vCPU-minutes."]}}